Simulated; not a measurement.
{"formula": "CsRb3Cd2Pb2", "space_group": "Pm", "property": "effective masses", "method": {"name": "r²SCAN without spin–orbit coupling or phonons, as the bare bands' conductivity masses, averaged over each edge's carriers at 300 K", "program": "The DFT code and BoltzTraP2 26.3.1", "known_error": "In our tests against HSE06 with spin–orbit coupling, r²SCAN's mean masses were 8% off for the electrons of 12 semiconductors and 13% off for the holes of nine, which were mostly too light."}, "notes": ["A carrier's mass is the harmonic mean over directions.", "The distance to the next band is the least at one k-point, among the states within 0.1 eV of the edge.", "Spin–orbit coupling on its heavy atoms can change the masses markedly.", "Coordinates of k are in the reciprocal axes of the conventional cell.", "The remaining notes are on the crystal's structure and ground state.", "Without spin–orbit coupling, the gap in r²SCAN of a compound of Pb, Bi or Po can be far wider than the real one, as it is in PbTe and Bi₂Te₃."], "structure": {"cell": {"a": 7.209, "b": 6.87, "c": 7.459, "beta": 105.98}, "sites": [["Cs", "1a", 0, 0, 0], ["Rb", "1a", 0.3428, 0, 0.6641], ["Rb", "1b", 0.0606, 0.5, 0.3582], ["Rb", "1b", 0.7134, 0.5, 0.6928], ["Cd", "2c", 0.5341, 0.2499, 0.1785], ["Pb", "1a", 0.7776, 0, 0.4476], ["Pb", "1b", 0.2792, 0.5, 0.9189]], "relaxed_in": "r²SCAN", "starting_structure": "a calculated one from the Open Quantum Materials Database"}, "values": {"electron_mass_mₑ": 0.47, "electron_masses_by_direction_mₑ": {"along b": 0.33, "at 5° from [10−1]": 0.43, "at 7° from [101]": 0.94}, "electron_density_of_states_mass_mₑ": 0.44, "effective_density_of_conduction_states_at_300_K_per_cm3": 7.4e+18, "conduction_bottom_at": "Γ", "distance_to_the_next_conduction_band_eV": 0.21, "hole_mass_mₑ": 1.5, "hole_masses_by_direction_mₑ": {"at 12° from [10−1]": 0.82, "along b": 2.0, "at 14° from [101]": 4.1}, "hole_density_of_states_mass_mₑ": 2.3, "effective_density_of_valence_states_at_300_K_per_cm3": 8.8e+19, "valence_top_at": "zone-boundary point k = (0.5, 0, −0.5)", "distance_to_the_next_valence_band_eV": 0.28}, "ground_state": {"method": "r²SCAN", "program": "dft", "energy_above_hull_meV_per_atom": 2, "magnetic_order": "none"}, "run_times": {"this_property": ["r²SCAN single point with band energies, 2 runs (8 atoms, 72 k-points): 47 s (bands at 50 k-points) and 49 s (bands at 55 k-points) on 4 vCPUs (Intel Xeon).", "r²SCAN single point with band energies, 4 runs (8 atoms, 72 k-points): from 21 s (bands at 266 k-points) to 32 s (bands at 296 k-points) on 16 vCPUs, summing to 1.7 min.", "BoltzTraP2, band interpolation and Boltzmann transport (8 atoms, 6 bands, 627 irreducible k-points): 24 s on 4 vCPUs (AMD EPYC).", "Together these used 35 vCPU-minutes."]}}